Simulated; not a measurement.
{"formula": "Ba2MgGe2O7", "space_group": "P-42_1m", "property": "point defect", "of": {"defect": "Al on Ge's site"}, "method": {"name": "r²SCAN supercell at one k-point, searched from several starting structures in PBEsol, relaxed in VASP, given its energies by single points in our DFT code, corrected for its size, and set against HSE06's band edges", "program": "VASP 6.6.1 for the supercells' structures, with our DFT code for their energies, our DFT code for the band edges and the permittivity, and pydefect 0.10.1 for the correction", "known_error": "Twenty-four acceptors' levels were 0.26 eV from measured ones on average, and mostly too deep; formation energies were 0.5 eV off for Schottky and Frenkel pairs, nearly all in halides, and a like calculation of neutral oxygen vacancies was 0.8 eV off. All those tests but the oxygen vacancies' had VASP's energies for the supercells, and not our DFT code's. The cells weren't relaxed again in our DFT code, which would usually change the energies only slightly. A capture's relaxation and emission peak are more sensitive to that."}, "notes": ["Charges from +1 to −1 were calculated, in a supercell of 48 atoms whose images lie 10.1 Å apart. There, at one mean-value k-point, away from Γ, VASP relaxed ten defect structures with PBEsol, and then, with r²SCAN, the best at each charge that the defect held. A relaxation stops, often at its first step in the second functional, once it is predicted to gain under 4 meV more in the first or 8 meV in the second, and that gain is counted. One that runs out of steps may have up to 50 meV left. The size correction (after Kumagai and Oba) uses a static permittivity of 7.7 to 8.9 by axis.", "The remaining notes are on the crystal's structure and ground state.", "The gap in r²SCAN is typically 20 to 30% too narrow, by our tests."], "values": {"host_band_gap_eV": 5.52, "stable_charges": [1, 0, -1], "transition_levels": [{"charges": "+1/0", "above_valence_band_eV": 0.82, "below_conduction_band_eV": 4.7}, {"charges": "0/-1", "above_valence_band_eV": 1.52, "below_conduction_band_eV": 4.0}], "formation_energy_with_fermi_level_at_valence_band_top_eV": {"+1": null, "0": 2.11, "-1": 3.63}, "formation_energy_with_fermi_level_in_mid_gap_eV": 0.87, "growth_for_these_energies": {"favours_the_defect": "most", "chemical_potentials_from_elements_at_0_K_eV": {"Al": -6.8, "Ge": -4.04}, "in_equilibrium_with": ["O₂ gas at 1000 K and 1 bar", "solid Ba₂GeO₄ from the Materials Project", "solid MgO from the Materials Project", "solid BaAl₂O₄ from the Materials Project"]}, "unpaired_electrons": {"+1": null, "0": 1, "-1": 0}, "capture_of_a_carrier": {"charge_before": 0, "captures": "electron", "zero_phonon_line_eV": 4.0, "relaxation_energy_eV": 1.0, "mean_phonon_energy_meV": 50, "huang_rhys_factor": null, "classical_barrier_to_nonradiative_capture_eV": null, "emission_peak_if_radiative_eV": 3.0, "emission_width_at_300_K_eV": 0.61}}, "structure": {"cell": {"a": 8.388, "c": 5.562}, "sites": [["Ba", "4e", 0.1651, 0.6651, 0.4911], ["Mg", "2a", 0, 0, 0], ["Ge", "4e", 0.3589, 0.8589, 0.0421], ["O", "2c", 0, 0.5, 0.8394], ["O", "4e", 0.3612, 0.8612, 0.7315], ["O", "8f", 0.0792, 0.1829, 0.8142]], "relaxed_in": "r²SCAN", "starting_structure": "a calculated one from the Materials Project"}, "ground_state": {"method": "r²SCAN", "program": "our DFT code", "energy_above_hull_meV_per_atom": 0, "magnetic_order": "none"}, "notes_on_the_results": {"notes": ["Aligned by the mean electrostatic potential, HSE06's valence-band top lies 0.80 eV below r²SCAN's, and its conduction-band bottom 0.33 eV above r²SCAN's, whose gap is 4.39 eV with the supercell's settings. Unless it is said below, a deep level stays put while those edges move, so its depth changes by that edge's shift.", "The formation energies and levels are from single points in our DFT code with r²SCAN, at the same k-point, on the structures that VASP relaxed: the perfect cell's and the defect's at charges of +1, 0 and −1. The elements' energies are our DFT code's too, as the chemical potentials are. The structures, the spins, the orbitals that decide which states count and the relaxation that follows a capture are VASP's. So are r²SCAN's own gap and band edges above, and the energy by which the perfect crystal traps a carrier, which therefore compares only roughly with the energies here.", "At a charge of −1, it has 4 O at 1.74 to 1.78 Å, where Ge had 4 O at 1.73 to 1.80 Å. At a charge of 0, with one unpaired electron and 63% of the atoms' spin on one O, it has 4 O at 1.74 to 1.77 Å, where Ge had 4 O at 1.73 to 1.80 Å. At a charge of +1, it has 4 O at 1.68 to 1.78 Å, where Ge had 4 O at 1.73 to 1.80 Å, and lies 0.4 Å off the site, and one O atom has moved 0.9 Å off its site, and two O have formed a bond of 1.55 Å.", "At a charge of 0 the defect can capture an electron from the conduction-band bottom, which frees 4.00 eV. The atoms then move, by 3.2 amu^½ Å in mass-weighted distance, and give 1.00 eV to phonons, so the emission peaks at 3.00 eV. Of that relaxation, 0.46 eV is the correction for the cell's size, mostly for the ions' polarisation beyond it. The motion and its forces are only those within the cell. By the forces that set off that motion, the phonons' mean energy is 50 meV. That makes the band 0.53 eV wide at half its height in the cold, and 0.61 eV at 300 K. The classical barrier to capture and the Huang–Rhys factor are too sensitive to the small forces that were left on the initial structure to be given. Any error in HSE06's gap passes into these energies. Stiff modes rule the phonons' mean energy, so a Huang–Rhys factor made from it would be a lower bound. The electron is taken from its band's edge, though by this method it first traps itself in this crystal, by perhaps 0.24 eV, which would lower the zero-phonon line by as much. In our tests in GaN, this method's emission peaks were 0.15 to 0.9 eV too low.", "O₂ is taken as no richer than at 1000 K and 1 bar, and all else is at 0 K. With the Fermi level less than 1.89 eV below the conduction-band bottom its energy is below zero, so it would form until it had pushed the Fermi level back.", "By this method, the last hole at a charge of +1 is bound hardly more deeply, if at all, than one that traps itself in the perfect crystal, which gains 0.82 eV with its self-interaction avoided. So it may belong or pass to the host, and that charge may not be stable. This Al has no valence electron left to give once the defect's charge is −1, so at +1 the further holes are on the host's atoms. Only the nearest neighbours are listed, so longer bonds may be left out. HSE06 often makes so wide a gap too narrow, by a few tenths of an eV or, in the widest, by over 2 eV, so levels may lie further from one edge or both than is given, and one just inside the true gap may be missed. The edges' error also passes into the formation energies of charged states, and of those with a shallow or localised carrier.", "With two or more holes, this defect may have a lower structure than the search found, since two O atoms can then bond, and not every pair was tried. So the values that this is likeliest to change aren't given, and the others are for the structures that were found."]}, "run_times": {"this_property": ["Our DFT code, r²SCAN single point (24 atoms, 24 k-points): 16 s on 4 vCPUs (AMD EPYC).", "Our DFT code, HSE06 single point with band energies (24 atoms, 16 k-points, bands at 1 k-point): 65 s on 16 vCPUs (AMD EPYC).", "Our DFT code, r²SCAN single point with band energies (24 atoms, 54 k-points, bands at 4 k-points): 25 s on 4 vCPUs (AMD EPYC).", "Our DFT code, r²SCAN DFPT Γ-point phonons, permittivity and Born charges with their ground state (24 atoms, 24 k-points, further k-points of its own for the field's response): 76 s on 16 vCPUs (AMD EPYC).", "pydefect, finite-size charge corrections, 11 runs: 2 to 3 s each on 4 vCPUs (AMD EPYC), summing to 25 s.", "Our DFT code, r²SCAN single point, 4 runs (48 atoms, 1 k-point): from 15 s to 46 s (both of those: charged cell) on 4 vCPUs (Intel Xeon), summing to 2.0 min.", "Its runs, timed or not, include those on the perfect crystal, and any on an element, but not those behind its hull of competing phases."]}}